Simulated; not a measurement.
{"formula": "Sr2MgIn7", "space_group": "P-4m2", "property": "plasma frequency and Fermi velocity", "method": {"name": "r²SCAN", "program": "The DFT code and BoltzTraP2 26.3.1", "known_error": "In our tests on 28 metals, its plasma frequencies missed the measured ones by 13% in the median and were mostly too high, most of all in the magnets Fe and FeSn, at 1.7 and 2.6 times the measured."}, "notes": ["BoltzTraP2 interpolated the bands from 1245 irreducible k-points. The sums over the Fermi surface are at 300 K, without spin–orbit coupling. The plasma frequency is Drude's, unscreened. All electrons are taken to have one mean free path λ, which isn't calculated. Correlations that make electrons heavier are left out."], "values": {"plasma_frequency_eV": 4.01, "rms_fermi_velocity_1e5_m_per_s": 8.47, "resistivity_times_mean_free_path_1e-16_ohm_m2": 27.6, "lowest_plasma_frequency_eV": 2.28, "highest_plasma_frequency_eV": 4.64, "resistivity_times_mean_free_path_along_best_axis_1e-16_ohm_m2": 21.4, "resistivity_times_mean_free_path_along_worst_axis_1e-16_ohm_m2": 66.6}, "structure": {"cell": {"a": 4.797, "c": 12.38}, "sites": [["Sr", "2g", 0, 0.5, 0.2523], ["Mg", "1a", 0, 0, 0], ["In", "1b", 0.5, 0.5, 0], ["In", "1c", 0.5, 0.5, 0.5], ["In", "1d", 0, 0, 0.5], ["In", "2g", 0, 0.5, 0.6385], ["In", "2g", 0, 0.5, 0.8635]], "relaxed_in": "r²SCAN", "starting_structure": "a calculated one from the Alexandria database"}, "ground_state": {"method": "r²SCAN", "program": "dft", "energy_above_hull_meV_per_atom": 4, "magnetic_order": "none"}, "notes_on_the_results": {"notes": ["The plasma frequency is 4.64 eV in the ab plane and 2.28 along c, with a root mean square of 4.01. On their own k-mesh, these sums have 0.24 states per eV and atom at the Fermi level.", "The resistivity times λ is 21.4 × 10⁻¹⁶ Ω m² in the ab plane and 66.6 along c, with a harmonic mean of 27.6."]}, "run_times": {"this_property": ["r²SCAN single point with band energies (10 atoms, 192 k-points, bands at 40 k-points): 25 s on 4 vCPUs (AMD EPYC).", "r²SCAN single point with band energies, 8 runs (10 atoms, 192 k-points): from 15 s (bands at 84 k-points) to 84 s (bands at 1,245 k-points) on 16 vCPUs, summing to 5.1 min.", "BoltzTraP2, band interpolation and Boltzmann transport, 5 runs (10 atoms): from 4 s (6 bands, 40 irreducible k-points) to 13 s (6 bands, 1,245 irreducible k-points) on 4 vCPUs (AMD EPYC), summing to 34 s.", "Together these used 85 vCPU-minutes."]}}